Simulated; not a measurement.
{"series": "A molecule breaks one of a surface atom's bonds (the etchant: HX; the proton's relay: none; the surface: Ge(111), with one H on each top Ge atom; the site: 1; the bond: to *Ge (a back bond); the atom's end groups: X₃; the atom's bonds to the solid: 1; the added atom: Si)", "what_changes": "the halogen X", "about": "These values are gathered from the members' own records, and the series may have further members that aren't given here. A pair of members is compared in the methods that have both. The methods disagree on it if two put it in opposite orders, each by more than any stated margin, and it's otherwise too close to tell if one is within that margin. Signs are counted likewise. A percentage is null where the mean size is within the margin. Agreement between methods doesn't show that they're right.", "quantities": [{"quantity": "the barrier from the lowest earlier minimum on the surface to the saddle, in eV", "methods_and_checks": [{"for": ["F", "Cl"], "about": "Plane-wave PAW DFT on slabs in VASP 6.6.1, with no zero-point terms. A learned potential proposed the structures, r²SCAN+rVV10 converged them, and any other method is a single point on those. Where 17 saddles from the same search were set against experiments, mostly for small molecules on silicon and metals, r²SCAN+rVV10's energy from the gas was off by 0.38 eV on average (70% of their mean size), and too low in 16. Against seven measured activation energies of eliminations from silanes, halodisilanes and germanes in the gas, r²SCAN+rVV10 with zero-point terms was off by 0.18 eV on average (8%), and missed our mark on the changes between like reactions (0.28 eV off, or about 100% of their mean size). On those molecules ωB97M-V (7%) and CCSD(T) (5%) met our marks. The highest step of one atom's removal didn't predict the measured activation energies of eight whole etches of Si and SiO₂, and missed our mark. Three of those, all by halogens or their atoms, had a stage for which no path to a stable product was found, and the other five were off by 0.8 eV on average (about 80%). These checks, and any counts of repeated searches, are from calculations in our DFT code, another code. The quickest 26 of 28 steps that were searched afresh in both codes had the same sort of outcome, though in one a search found only a part of the path. Their r²SCAN+rVV10 barriers and other energies differed by a mean 0.018 eV (under 2%), and by at most 0.05 eV but for two reaction energies (0.13 and 0.28 eV), whose searches probably found different products. The other 2 weren't compared. RPBE has no dispersion term, so can put a state that dispersion binds, as it does a large adsorbed molecule, far too high. The methods' agreement is therefore also counted without it. A value “on a cluster” is a hybrid's on the slab, corrected to the named method on a cluster that is cut from it, and so isn't independent of that hybrid's."}, {"for": ["Br"], "about": "Plane-wave PAW DFT on slabs in VASP 6.6.1, with no zero-point terms. A learned potential proposed the structures, r²SCAN+rVV10 converged them, and any other method is a single point on those. Where 17 saddles from the same search were set against experiments, mostly for small molecules on silicon and metals, r²SCAN+rVV10's energy from the gas was off by 0.38 eV on average (70% of their mean size), and too low in 16. Against seven measured activation energies of eliminations from silanes, halodisilanes and germanes in the gas, r²SCAN+rVV10 with zero-point terms was off by 0.18 eV on average (8%), and missed our mark on the changes between like reactions (0.28 eV off, or about 100% of their mean size). On those molecules ωB97M-V (7%) and CCSD(T) (5%) met our marks. The highest step of one atom's removal didn't predict the measured activation energies of eight whole etches of Si and SiO₂, and missed our mark. Three of those, all by halogens or their atoms, had a stage for which no path to a stable product was found, and the other five were off by 0.8 eV on average (about 80%). These checks, and any counts of repeated searches, are from calculations in our DFT code, another code. The quickest 26 of 28 steps that were searched afresh in both codes had the same sort of outcome, though in one a search found only a part of the path. Their r²SCAN+rVV10 barriers and other energies differed by a mean 0.018 eV (under 2%), and by at most 0.05 eV but for two reaction energies (0.13 and 0.28 eV), whose searches probably found different products. The other 2 weren't compared. RPBE has no dispersion term, so can put a state that dispersion binds, as it does a large adsorbed molecule, far too high. The methods' agreement is therefore also counted without it."}], "members": [{"member": "F", "r²SCAN+rVV10": 1.38, "HSE06-D3(BJ)": 1.59, "rev-vdW-DF2": 1.38, "RPBE": 1.54, "ωB97M-V on a cluster": 1.64}, {"member": "Cl", "r²SCAN+rVV10": 1.93, "HSE06-D3(BJ)": 2.1, "rev-vdW-DF2": 1.78, "RPBE": 1.99, "ωB97M-V on a cluster": 2.27}, {"member": "Br", "note": "No path was found."}], "agreement": {"margin": 0.03, "all methods but RPBE and ωB97M-V on a cluster": {"on_each_member's_sign": {"agree": 2, "disagree": 0}, "on_each_pair's_order": {"agree": 1, "disagree": 0}}, "all methods": {"on_each_member's_sign": {"agree": 2, "disagree": 0}, "on_each_pair's_order": {"agree": 1, "disagree": 0}}, "HSE06-D3(BJ) against r²SCAN+rVV10": {"on_each_member's_sign": {"agree": 2, "disagree": 0}, "on_each_pair's_order": {"agree": 1, "disagree": 0}, "mean_difference": 0.19, "mean_absolute_difference_as_percent_of_the_mean_size": 11.5, "mean_absolute_difference_in_changes_between_members_as_percent_of_their_mean_size": 7.3}, "rev-vdW-DF2 against r²SCAN+rVV10": {"on_each_member's_sign": {"agree": 2, "disagree": 0}, "on_each_pair's_order": {"agree": 1, "disagree": 0}, "mean_difference": -0.075, "mean_absolute_difference_as_percent_of_the_mean_size": 4.5, "mean_absolute_difference_in_changes_between_members_as_percent_of_their_mean_size": 27.3}, "RPBE against r²SCAN+rVV10": {"on_each_member's_sign": {"agree": 2, "disagree": 0}, "on_each_pair's_order": {"agree": 1, "disagree": 0}, "mean_difference": 0.11, "mean_absolute_difference_as_percent_of_the_mean_size": 6.6, "mean_absolute_difference_in_changes_between_members_as_percent_of_their_mean_size": 18.2}, "ωB97M-V on a cluster against r²SCAN+rVV10": {"on_each_member's_sign": {"agree": 2, "disagree": 0}, "on_each_pair's_order": {"agree": 1, "disagree": 0}, "mean_difference": 0.3, "mean_absolute_difference_as_percent_of_the_mean_size": 18.1, "mean_absolute_difference_in_changes_between_members_as_percent_of_their_mean_size": 14.5}}}, {"quantity": "the largest rise on the whole way from the reactants to the products, any desorption included, in eV", "methods_and_checks": [{"for": ["F", "Cl"], "about": "Plane-wave PAW DFT on slabs in VASP 6.6.1, with no zero-point terms. A learned potential proposed the structures, r²SCAN+rVV10 converged them, and any other method is a single point on those. Where 17 saddles from the same search were set against experiments, mostly for small molecules on silicon and metals, r²SCAN+rVV10's energy from the gas was off by 0.38 eV on average (70% of their mean size), and too low in 16. Against seven measured activation energies of eliminations from silanes, halodisilanes and germanes in the gas, r²SCAN+rVV10 with zero-point terms was off by 0.18 eV on average (8%), and missed our mark on the changes between like reactions (0.28 eV off, or about 100% of their mean size). On those molecules ωB97M-V (7%) and CCSD(T) (5%) met our marks. The highest step of one atom's removal didn't predict the measured activation energies of eight whole etches of Si and SiO₂, and missed our mark. Three of those, all by halogens or their atoms, had a stage for which no path to a stable product was found, and the other five were off by 0.8 eV on average (about 80%). These checks, and any counts of repeated searches, are from calculations in our DFT code, another code. The quickest 26 of 28 steps that were searched afresh in both codes had the same sort of outcome, though in one a search found only a part of the path. Their r²SCAN+rVV10 barriers and other energies differed by a mean 0.018 eV (under 2%), and by at most 0.05 eV but for two reaction energies (0.13 and 0.28 eV), whose searches probably found different products. The other 2 weren't compared. RPBE has no dispersion term, so can put a state that dispersion binds, as it does a large adsorbed molecule, far too high. The methods' agreement is therefore also counted without it. A value “on a cluster” is a hybrid's on the slab, corrected to the named method on a cluster that is cut from it, and so isn't independent of that hybrid's."}, {"for": ["Br"], "about": "Plane-wave PAW DFT on slabs in VASP 6.6.1, with no zero-point terms. A learned potential proposed the structures, r²SCAN+rVV10 converged them, and any other method is a single point on those. Where 17 saddles from the same search were set against experiments, mostly for small molecules on silicon and metals, r²SCAN+rVV10's energy from the gas was off by 0.38 eV on average (70% of their mean size), and too low in 16. Against seven measured activation energies of eliminations from silanes, halodisilanes and germanes in the gas, r²SCAN+rVV10 with zero-point terms was off by 0.18 eV on average (8%), and missed our mark on the changes between like reactions (0.28 eV off, or about 100% of their mean size). On those molecules ωB97M-V (7%) and CCSD(T) (5%) met our marks. The highest step of one atom's removal didn't predict the measured activation energies of eight whole etches of Si and SiO₂, and missed our mark. Three of those, all by halogens or their atoms, had a stage for which no path to a stable product was found, and the other five were off by 0.8 eV on average (about 80%). These checks, and any counts of repeated searches, are from calculations in our DFT code, another code. The quickest 26 of 28 steps that were searched afresh in both codes had the same sort of outcome, though in one a search found only a part of the path. Their r²SCAN+rVV10 barriers and other energies differed by a mean 0.018 eV (under 2%), and by at most 0.05 eV but for two reaction energies (0.13 and 0.28 eV), whose searches probably found different products. The other 2 weren't compared. RPBE has no dispersion term, so can put a state that dispersion binds, as it does a large adsorbed molecule, far too high. The methods' agreement is therefore also counted without it."}], "members": [{"member": "F", "r²SCAN+rVV10": 1.38, "HSE06-D3(BJ)": 1.59, "rev-vdW-DF2": 1.38, "RPBE": 1.54, "ωB97M-V on a cluster": 1.64}, {"member": "Cl", "r²SCAN+rVV10": 1.93, "HSE06-D3(BJ)": 2.1, "rev-vdW-DF2": 1.78, "RPBE": 2.08, "ωB97M-V on a cluster": 2.27}, {"member": "Br", "note": "No path was found."}], "agreement": {"margin": 0.03, "all methods but RPBE and ωB97M-V on a cluster": {"on_each_member's_sign": {"agree": 2, "disagree": 0}, "on_each_pair's_order": {"agree": 1, "disagree": 0}}, "all methods": {"on_each_member's_sign": {"agree": 2, "disagree": 0}, "on_each_pair's_order": {"agree": 1, "disagree": 0}}, "HSE06-D3(BJ) against r²SCAN+rVV10": {"on_each_member's_sign": {"agree": 2, "disagree": 0}, "on_each_pair's_order": {"agree": 1, "disagree": 0}, "mean_difference": 0.19, "mean_absolute_difference_as_percent_of_the_mean_size": 11.5, "mean_absolute_difference_in_changes_between_members_as_percent_of_their_mean_size": 7.3}, "rev-vdW-DF2 against r²SCAN+rVV10": {"on_each_member's_sign": {"agree": 2, "disagree": 0}, "on_each_pair's_order": {"agree": 1, "disagree": 0}, "mean_difference": -0.075, "mean_absolute_difference_as_percent_of_the_mean_size": 4.5, "mean_absolute_difference_in_changes_between_members_as_percent_of_their_mean_size": 27.3}, "RPBE against r²SCAN+rVV10": {"on_each_member's_sign": {"agree": 2, "disagree": 0}, "on_each_pair's_order": {"agree": 1, "disagree": 0}, "mean_difference": 0.155, "mean_absolute_difference_as_percent_of_the_mean_size": 9.4, "mean_absolute_difference_in_changes_between_members_as_percent_of_their_mean_size": 1.8}, "ωB97M-V on a cluster against r²SCAN+rVV10": {"on_each_member's_sign": {"agree": 2, "disagree": 0}, "on_each_pair's_order": {"agree": 1, "disagree": 0}, "mean_difference": 0.3, "mean_absolute_difference_as_percent_of_the_mean_size": 18.1, "mean_absolute_difference_in_changes_between_members_as_percent_of_their_mean_size": 14.5}}}, {"quantity": "the saddle's energy from the gas, in eV", "methods_and_checks": [{"for": ["F", "Cl"], "about": "Plane-wave PAW DFT on slabs in VASP 6.6.1, with no zero-point terms. A learned potential proposed the structures, r²SCAN+rVV10 converged them, and any other method is a single point on those. Where 17 saddles from the same search were set against experiments, mostly for small molecules on silicon and metals, r²SCAN+rVV10's energy from the gas was off by 0.38 eV on average (70% of their mean size), and too low in 16. Against seven measured activation energies of eliminations from silanes, halodisilanes and germanes in the gas, r²SCAN+rVV10 with zero-point terms was off by 0.18 eV on average (8%), and missed our mark on the changes between like reactions (0.28 eV off, or about 100% of their mean size). On those molecules ωB97M-V (7%) and CCSD(T) (5%) met our marks. The highest step of one atom's removal didn't predict the measured activation energies of eight whole etches of Si and SiO₂, and missed our mark. Three of those, all by halogens or their atoms, had a stage for which no path to a stable product was found, and the other five were off by 0.8 eV on average (about 80%). These checks, and any counts of repeated searches, are from calculations in our DFT code, another code. The quickest 26 of 28 steps that were searched afresh in both codes had the same sort of outcome, though in one a search found only a part of the path. Their r²SCAN+rVV10 barriers and other energies differed by a mean 0.018 eV (under 2%), and by at most 0.05 eV but for two reaction energies (0.13 and 0.28 eV), whose searches probably found different products. The other 2 weren't compared. RPBE has no dispersion term, so can put a state that dispersion binds, as it does a large adsorbed molecule, far too high. The methods' agreement is therefore also counted without it. A value “on a cluster” is a hybrid's on the slab, corrected to the named method on a cluster that is cut from it, and so isn't independent of that hybrid's."}, {"for": ["Br"], "about": "Plane-wave PAW DFT on slabs in VASP 6.6.1, with no zero-point terms. A learned potential proposed the structures, r²SCAN+rVV10 converged them, and any other method is a single point on those. Where 17 saddles from the same search were set against experiments, mostly for small molecules on silicon and metals, r²SCAN+rVV10's energy from the gas was off by 0.38 eV on average (70% of their mean size), and too low in 16. Against seven measured activation energies of eliminations from silanes, halodisilanes and germanes in the gas, r²SCAN+rVV10 with zero-point terms was off by 0.18 eV on average (8%), and missed our mark on the changes between like reactions (0.28 eV off, or about 100% of their mean size). On those molecules ωB97M-V (7%) and CCSD(T) (5%) met our marks. The highest step of one atom's removal didn't predict the measured activation energies of eight whole etches of Si and SiO₂, and missed our mark. Three of those, all by halogens or their atoms, had a stage for which no path to a stable product was found, and the other five were off by 0.8 eV on average (about 80%). These checks, and any counts of repeated searches, are from calculations in our DFT code, another code. The quickest 26 of 28 steps that were searched afresh in both codes had the same sort of outcome, though in one a search found only a part of the path. Their r²SCAN+rVV10 barriers and other energies differed by a mean 0.018 eV (under 2%), and by at most 0.05 eV but for two reaction energies (0.13 and 0.28 eV), whose searches probably found different products. The other 2 weren't compared. RPBE has no dispersion term, so can put a state that dispersion binds, as it does a large adsorbed molecule, far too high. The methods' agreement is therefore also counted without it."}], "members": [{"member": "F", "r²SCAN+rVV10": 1.13, "HSE06-D3(BJ)": 1.38, "rev-vdW-DF2": 1.19, "RPBE": 1.57, "ωB97M-V on a cluster": 1.44}, {"member": "Cl", "r²SCAN+rVV10": 1.73, "HSE06-D3(BJ)": 1.86, "rev-vdW-DF2": 1.59, "RPBE": 2.08, "ωB97M-V on a cluster": 2.06}, {"member": "Br", "note": "No path was found."}], "agreement": {"margin": 0.03, "all methods but RPBE and ωB97M-V on a cluster": {"on_each_member's_sign": {"agree": 2, "disagree": 0}, "on_each_pair's_order": {"agree": 1, "disagree": 0}}, "all methods": {"on_each_member's_sign": {"agree": 2, "disagree": 0}, "on_each_pair's_order": {"agree": 1, "disagree": 0}}, "HSE06-D3(BJ) against r²SCAN+rVV10": {"on_each_member's_sign": {"agree": 2, "disagree": 0}, "on_each_pair's_order": {"agree": 1, "disagree": 0}, "mean_difference": 0.19, "mean_absolute_difference_as_percent_of_the_mean_size": 13.3, "mean_absolute_difference_in_changes_between_members_as_percent_of_their_mean_size": 20.0}, "rev-vdW-DF2 against r²SCAN+rVV10": {"on_each_member's_sign": {"agree": 2, "disagree": 0}, "on_each_pair's_order": {"agree": 1, "disagree": 0}, "mean_difference": -0.04, "mean_absolute_difference_as_percent_of_the_mean_size": 7.0, "mean_absolute_difference_in_changes_between_members_as_percent_of_their_mean_size": 33.3}, "RPBE against r²SCAN+rVV10": {"on_each_member's_sign": {"agree": 2, "disagree": 0}, "on_each_pair's_order": {"agree": 1, "disagree": 0}, "mean_difference": 0.395, "mean_absolute_difference_as_percent_of_the_mean_size": 27.6, "mean_absolute_difference_in_changes_between_members_as_percent_of_their_mean_size": 15.0}, "ωB97M-V on a cluster against r²SCAN+rVV10": {"on_each_member's_sign": {"agree": 2, "disagree": 0}, "on_each_pair's_order": {"agree": 1, "disagree": 0}, "mean_difference": 0.32, "mean_absolute_difference_as_percent_of_the_mean_size": 22.4, "mean_absolute_difference_in_changes_between_members_as_percent_of_their_mean_size": 3.3}}}, {"quantity": "the adsorption energy, in eV", "methods_and_checks": [{"for": ["F", "Cl"], "about": "Plane-wave PAW DFT on slabs in VASP 6.6.1, with no zero-point terms. A learned potential proposed the structures, r²SCAN+rVV10 converged them, and any other method is a single point on those. Where 17 saddles from the same search were set against experiments, mostly for small molecules on silicon and metals, r²SCAN+rVV10's energy from the gas was off by 0.38 eV on average (70% of their mean size), and too low in 16. Against seven measured activation energies of eliminations from silanes, halodisilanes and germanes in the gas, r²SCAN+rVV10 with zero-point terms was off by 0.18 eV on average (8%), and missed our mark on the changes between like reactions (0.28 eV off, or about 100% of their mean size). On those molecules ωB97M-V (7%) and CCSD(T) (5%) met our marks. The highest step of one atom's removal didn't predict the measured activation energies of eight whole etches of Si and SiO₂, and missed our mark. Three of those, all by halogens or their atoms, had a stage for which no path to a stable product was found, and the other five were off by 0.8 eV on average (about 80%). These checks, and any counts of repeated searches, are from calculations in our DFT code, another code. The quickest 26 of 28 steps that were searched afresh in both codes had the same sort of outcome, though in one a search found only a part of the path. Their r²SCAN+rVV10 barriers and other energies differed by a mean 0.018 eV (under 2%), and by at most 0.05 eV but for two reaction energies (0.13 and 0.28 eV), whose searches probably found different products. The other 2 weren't compared. RPBE has no dispersion term, so can put a state that dispersion binds, as it does a large adsorbed molecule, far too high. The methods' agreement is therefore also counted without it. A value “on a cluster” is a hybrid's on the slab, corrected to the named method on a cluster that is cut from it, and so isn't independent of that hybrid's."}, {"for": ["Br"], "about": "Plane-wave PAW DFT on slabs in VASP 6.6.1, with no zero-point terms. A learned potential proposed the structures, r²SCAN+rVV10 converged them, and any other method is a single point on those. Where 17 saddles from the same search were set against experiments, mostly for small molecules on silicon and metals, r²SCAN+rVV10's energy from the gas was off by 0.38 eV on average (70% of their mean size), and too low in 16. Against seven measured activation energies of eliminations from silanes, halodisilanes and germanes in the gas, r²SCAN+rVV10 with zero-point terms was off by 0.18 eV on average (8%), and missed our mark on the changes between like reactions (0.28 eV off, or about 100% of their mean size). On those molecules ωB97M-V (7%) and CCSD(T) (5%) met our marks. The highest step of one atom's removal didn't predict the measured activation energies of eight whole etches of Si and SiO₂, and missed our mark. Three of those, all by halogens or their atoms, had a stage for which no path to a stable product was found, and the other five were off by 0.8 eV on average (about 80%). These checks, and any counts of repeated searches, are from calculations in our DFT code, another code. The quickest 26 of 28 steps that were searched afresh in both codes had the same sort of outcome, though in one a search found only a part of the path. Their r²SCAN+rVV10 barriers and other energies differed by a mean 0.018 eV (under 2%), and by at most 0.05 eV but for two reaction energies (0.13 and 0.28 eV), whose searches probably found different products. The other 2 weren't compared. RPBE has no dispersion term, so can put a state that dispersion binds, as it does a large adsorbed molecule, far too high. The methods' agreement is therefore also counted without it."}], "members": [{"member": "F", "r²SCAN+rVV10": -0.25, "HSE06-D3(BJ)": -0.21, "rev-vdW-DF2": -0.2, "RPBE": 0.03, "ωB97M-V on a cluster": -0.21}, {"member": "Cl", "r²SCAN+rVV10": -0.2, "HSE06-D3(BJ)": -0.24, "rev-vdW-DF2": -0.19, "RPBE": 0.08, "ωB97M-V on a cluster": -0.21}, {"member": "Br", "r²SCAN+rVV10": -0.23, "HSE06-D3(BJ)": -0.3, "rev-vdW-DF2": -0.23, "RPBE": 0.09}], "agreement": {"margin": 0.03, "all methods but RPBE and ωB97M-V on a cluster": {"on_each_member's_sign": {"agree": 3, "disagree": 0}, "on_each_pair's_order": {"agree": 0, "disagree": 0, "too_close_to_tell": 3}}, "all methods": {"on_each_member's_sign": {"agree": 0, "disagree": 2, "too_close_to_tell": 1}, "on_each_pair's_order": {"agree": 0, "disagree": 1, "too_close_to_tell": 2}}, "HSE06-D3(BJ) against r²SCAN+rVV10": {"on_each_member's_sign": {"agree": 3, "disagree": 0}, "on_each_pair's_order": {"agree": 0, "disagree": 0, "too_close_to_tell": 3}, "mean_difference": -0.0233, "mean_absolute_difference_as_percent_of_the_mean_size": 22.1, "mean_absolute_difference_in_changes_between_members_as_percent_of_their_mean_size": 220.0}, "rev-vdW-DF2 against r²SCAN+rVV10": {"on_each_member's_sign": {"agree": 3, "disagree": 0}, "on_each_pair's_order": {"agree": 0, "disagree": 0, "too_close_to_tell": 3}, "mean_difference": 0.02, "mean_absolute_difference_as_percent_of_the_mean_size": 8.8, "mean_absolute_difference_in_changes_between_members_as_percent_of_their_mean_size": 100.0}, "RPBE against r²SCAN+rVV10": {"on_each_member's_sign": {"agree": 0, "disagree": 2, "too_close_to_tell": 1}, "on_each_pair's_order": {"agree": 1, "disagree": 0, "too_close_to_tell": 2}, "mean_difference": 0.293, "mean_absolute_difference_as_percent_of_the_mean_size": 129.4, "mean_absolute_difference_in_changes_between_members_as_percent_of_their_mean_size": 80.0}, "ωB97M-V on a cluster against r²SCAN+rVV10": {"on_each_member's_sign": {"agree": 2, "disagree": 0}, "on_each_pair's_order": {"agree": 0, "disagree": 0, "too_close_to_tell": 1}, "mean_difference": 0.015, "mean_absolute_difference_as_percent_of_the_mean_size": 11.1, "mean_absolute_difference_in_changes_between_members_as_percent_of_their_mean_size": 100.0}}}, {"quantity": "the reaction energy, in eV", "methods_and_checks": [{"for": ["F", "Cl"], "about": "Plane-wave PAW DFT on slabs in VASP 6.6.1, with no zero-point terms. A learned potential proposed the structures, r²SCAN+rVV10 converged them, and any other method is a single point on those. Where 17 saddles from the same search were set against experiments, mostly for small molecules on silicon and metals, r²SCAN+rVV10's energy from the gas was off by 0.38 eV on average (70% of their mean size), and too low in 16. Against seven measured activation energies of eliminations from silanes, halodisilanes and germanes in the gas, r²SCAN+rVV10 with zero-point terms was off by 0.18 eV on average (8%), and missed our mark on the changes between like reactions (0.28 eV off, or about 100% of their mean size). On those molecules ωB97M-V (7%) and CCSD(T) (5%) met our marks. The highest step of one atom's removal didn't predict the measured activation energies of eight whole etches of Si and SiO₂, and missed our mark. Three of those, all by halogens or their atoms, had a stage for which no path to a stable product was found, and the other five were off by 0.8 eV on average (about 80%). These checks, and any counts of repeated searches, are from calculations in our DFT code, another code. The quickest 26 of 28 steps that were searched afresh in both codes had the same sort of outcome, though in one a search found only a part of the path. Their r²SCAN+rVV10 barriers and other energies differed by a mean 0.018 eV (under 2%), and by at most 0.05 eV but for two reaction energies (0.13 and 0.28 eV), whose searches probably found different products. The other 2 weren't compared. RPBE has no dispersion term, so can put a state that dispersion binds, as it does a large adsorbed molecule, far too high. The methods' agreement is therefore also counted without it. A value “on a cluster” is a hybrid's on the slab, corrected to the named method on a cluster that is cut from it, and so isn't independent of that hybrid's."}, {"for": ["Br"], "about": "Plane-wave PAW DFT on slabs in VASP 6.6.1, with no zero-point terms. A learned potential proposed the structures, r²SCAN+rVV10 converged them, and any other method is a single point on those. Where 17 saddles from the same search were set against experiments, mostly for small molecules on silicon and metals, r²SCAN+rVV10's energy from the gas was off by 0.38 eV on average (70% of their mean size), and too low in 16. Against seven measured activation energies of eliminations from silanes, halodisilanes and germanes in the gas, r²SCAN+rVV10 with zero-point terms was off by 0.18 eV on average (8%), and missed our mark on the changes between like reactions (0.28 eV off, or about 100% of their mean size). On those molecules ωB97M-V (7%) and CCSD(T) (5%) met our marks. The highest step of one atom's removal didn't predict the measured activation energies of eight whole etches of Si and SiO₂, and missed our mark. Three of those, all by halogens or their atoms, had a stage for which no path to a stable product was found, and the other five were off by 0.8 eV on average (about 80%). These checks, and any counts of repeated searches, are from calculations in our DFT code, another code. The quickest 26 of 28 steps that were searched afresh in both codes had the same sort of outcome, though in one a search found only a part of the path. Their r²SCAN+rVV10 barriers and other energies differed by a mean 0.018 eV (under 2%), and by at most 0.05 eV but for two reaction energies (0.13 and 0.28 eV), whose searches probably found different products. The other 2 weren't compared. RPBE has no dispersion term, so can put a state that dispersion binds, as it does a large adsorbed molecule, far too high. The methods' agreement is therefore also counted without it."}], "members": [{"member": "F", "r²SCAN+rVV10": -1.13, "HSE06-D3(BJ)": -0.87, "rev-vdW-DF2": -0.93, "RPBE": -1.13, "ωB97M-V on a cluster": -1.04}, {"member": "Cl", "r²SCAN+rVV10": -0.33, "HSE06-D3(BJ)": -0.03, "rev-vdW-DF2": -0.19, "RPBE": -0.77, "ωB97M-V on a cluster": -0.19}, {"member": "Br", "r²SCAN+rVV10": -0.2, "HSE06-D3(BJ)": 0.14, "rev-vdW-DF2": -0.07, "RPBE": -0.78}], "agreement": {"margin": 0.03, "all methods but RPBE and ωB97M-V on a cluster": {"on_each_member's_sign": {"agree": 1, "disagree": 1, "too_close_to_tell": 1}, "on_each_pair's_order": {"agree": 3, "disagree": 0}}, "all methods": {"on_each_member's_sign": {"agree": 1, "disagree": 1, "too_close_to_tell": 1}, "on_each_pair's_order": {"agree": 2, "disagree": 0, "too_close_to_tell": 1}}, "HSE06-D3(BJ) against r²SCAN+rVV10": {"on_each_member's_sign": {"agree": 1, "disagree": 1, "too_close_to_tell": 1}, "on_each_pair's_order": {"agree": 3, "disagree": 0}, "mean_difference": 0.3, "mean_absolute_difference_as_percent_of_the_mean_size": 54.2, "mean_absolute_difference_in_changes_between_members_as_percent_of_their_mean_size": 8.6}, "rev-vdW-DF2 against r²SCAN+rVV10": {"on_each_member's_sign": {"agree": 3, "disagree": 0}, "on_each_pair's_order": {"agree": 3, "disagree": 0}, "mean_difference": 0.157, "mean_absolute_difference_as_percent_of_the_mean_size": 28.3, "mean_absolute_difference_in_changes_between_members_as_percent_of_their_mean_size": 7.5}, "RPBE against r²SCAN+rVV10": {"on_each_member's_sign": {"agree": 3, "disagree": 0}, "on_each_pair's_order": {"agree": 2, "disagree": 0, "too_close_to_tell": 1}, "mean_difference": -0.34, "mean_absolute_difference_as_percent_of_the_mean_size": 61.4, "mean_absolute_difference_in_changes_between_members_as_percent_of_their_mean_size": 62.4}, "ωB97M-V on a cluster against r²SCAN+rVV10": {"on_each_member's_sign": {"agree": 2, "disagree": 0}, "on_each_pair's_order": {"agree": 1, "disagree": 0}, "mean_difference": 0.115, "mean_absolute_difference_as_percent_of_the_mean_size": 15.8, "mean_absolute_difference_in_changes_between_members_as_percent_of_their_mean_size": 6.3}}}]}